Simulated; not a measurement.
{"formula": "Sc4Pt2In5", "space_group": "P2/m", "property": "Bader charges", "method": {"name": "r²SCAN, with Bader's analysis of the density", "program": "our DFT code", "known_error": "In our tests on over 100 crystals, our DFT code's and VASP's mean charges of an element differed by 0.01 e in the median, and by about 0.3 e at most, in perchlorates, where our DFT code's match a calculation with all the electrons."}, "notes": ["Sites are numbered by element in the order of the structure's list, and are given only where an element's atoms differ by 0.05 e or more.", "A Bader charge is not an oxidation state: in a salt it's usually smaller, and in an alloy it also counts how the atoms share the space.", "Our own script averages the atoms' charges, and gives any maximum of the density on a bond between two like atoms of a non-metal or metalloid to those atoms.", "Electrons between the atoms, as in an electride, count as an atom's unless the density has a maximum there.", "The values leave out spin–orbit coupling."], "values": {"mean_charges_e": {"Sc": 1.55, "Pt": -1.76, "In": -0.53}, "charges_of_unlike_sites_e": {"Sc1": 1.58, "Sc2": 1.51, "In1": -0.62, "In2": -0.52, "In3": -0.5}, "mean_basin_volumes_Å3": {"Sc": 11.8, "Pt": 25.3, "In": 27.7}}, "structure": {"cell": {"a": 7.542, "b": 3.335, "c": 9.405, "beta": 94.17}, "sites": [["Sc", "2m", 0.288, 0, 0.5642], ["Sc", "2m", 0.3111, 0, 0.1456], ["Pt", "2n", 0.4213, 0.5, 0.3601], ["In", "1b", 0, 0.5, 0], ["In", "2n", 0.0385, 0.5, 0.3302], ["In", "2n", 0.3425, 0.5, 0.8604]], "relaxed_in": "r²SCAN", "starting_structure": "a calculated one from the Alexandria database"}, "ground_state": {"method": "r²SCAN", "program": "our DFT code", "energy_above_hull_meV_per_atom": 23, "magnetic_order": "none"}, "run_times": {"this_property": ["Our DFT code, r²SCAN single point with Bader charges (11 atoms, 360 k-points): 16 s on 16 vCPUs (AMD EPYC)."]}}